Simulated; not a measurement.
{"formula": "Rb(H2SeO3)(HSeO3)", "space_group": "P2_12_12_1", "property": "the gap in a hybrid that is tuned to an exact condition in this crystal", "method": {"name": "an optimally tuned hybrid, starting from the crystal as relaxed in r²SCAN", "program": "Our DFT code; Quantum ESPRESSO 7.5 and the patched development version 8.0dev_s227 for the tuning; Wannier90 4.0.3", "run_in": "an optimally tuned hybrid with spin–orbit coupling", "in_general": "It is a PBE-based variant of Wing et al.'s hybrid (arXiv:2012.03278). Exact exchange has a share 1/ε∞ at long range. At short range it is tuned until removing an electron from a valence Wannier function costs its level's depth. Elements beyond Ni bring spin–orbit coupling. On 16 simple solids' measured cells, ours missed measured gaps by 0.13 eV on average, 0.4 at worst, allowing for omitted zero-point motion. Quantum ESPRESSO gives the energies, Wannier90 the function, pydefect the images' term and our DFT code the bands. Our own scripts find the share and the function's level and spread, and take spin–orbit coupling and off-mesh edges from a simpler hybrid.", "caveats": ["With r²SCAN's permittivity in place of a hybrid's, this version's gaps lay 0.1 eV under the published method's on average in 16 solids, and 0.3 eV under at most."]}, "notes": ["The crystal as relaxed in r²SCAN was calculated, with no atom moved, in a hybrid based on PBE whose share of exact exchange changes smoothly with the distance between electrons, from one value to another, and is half-way at 1.3 Å. That distance, set by a range parameter of 0.2 per bohr, is held fixed. Quantum ESPRESSO and Wannier90 tuned the share, and our DFT code gave the bands.", "This is the gap of a rigid lattice. Zero-point motion narrows MgO's by 0.5 eV and LiF's by 1.2 (Miglio et al., arXiv:2011.12765; Engel et al., arXiv:2205.04265)."], "values": {"band_gap_by_the_optimally_tuned_hybrid_in_eV": 7.16, "excess_of_the_least_direct_gap_over_the_band_gap_by_the_optimally_tuned_hybrid_in_eV": 0.08, "tuned_share_of_exact_exchange_at_short_range_in_%": 29.7, "spread_of_the_Wannier_function_that_it's_tuned_on_in_Å²": 1.01}, "structure": {"cell": {"a": 5.941, "b": 6.268, "c": 17.84}, "sites": [["Rb", "4a", 0.016, 0.0224, 0.3341], ["H", "4a", 0.0269, 0.2485, 0.7174], ["H", "4a", 0.1502, 0.0416, 0.1375], ["H", "4a", 0.2275, 0.7041, 0.5158], ["Se", "4a", 0.0215, 0.9171, 0.9945], ["Se", "4a", 0.0378, 0.4476, 0.8557], ["O", "4a", 0.0276, 0.4461, 0.4129], ["O", "4a", 0.055, 0.72, 0.8311], ["O", "4a", 0.1742, 0.3234, 0.7879], ["O", "4a", 0.2053, 0.5654, 0.5444], ["O", "4a", 0.2389, 0.9025, 0.6773], ["O", "4a", 0.2437, 0.0721, 0.9769]], "relaxed_in": "r²SCAN", "starting_structure": "a measured one from the Crystallography Open Database"}, "notes_on_the_results": {"notes": ["At long range the share is 37.0%, the inverse of the electronic permittivity, which by perturbation theory in r²SCAN is 2.70, the mean of the principal values 2.65, 2.66 and 2.80.", "The share at short range was tuned on a Wannier function of the topmost isolated valence bands (17 per formula unit). Of the functions nearest to O, which make up 77% of the levels near the valence top, it had the highest mean level in a first trial. Its centre is at O, and its spread is 1.01 Å².", "In exact theory, taking an electron out of the highest filled level costs just that level's depth. A solid's bands are too spread out to show whether a hybrid obeys this, so it is asked of the function. In a cell of 96 atoms, with 0.53 eV added for the hole's periodic images, taking the electron out cost 0.03 eV more than the depth at a share of 29%, and 0.23 eV less than the depth at a share of 35%. A straight line through those gives the tuned share, 29.7%. An error of a tenth in the images' term would move that by 1.2 points.", "Band gap in the tuned hybrid, with spin–orbit coupling: 7.16 eV, indirect, from the zone-boundary point k = (0, 0.5, 0) to Γ. The least direct gap is 7.24 eV, at a point near k = (0, 0.44, 0). Without the coupling the band gap is the same. The change that the coupling makes was found on a coarser k-mesh. Here k is in the reciprocal axes of the conventional cell."]}, "run_times": {"this_calculation": ["Our DFT code, r²SCAN DFPT permittivity and Born charges with their ground state (48 atoms, 18 k-points, further k-points of its own for the field's response): 78 s on 16 vCPUs (Intel Xeon).", "pydefect, image-charge correction: 2 s on 4 vCPUs (AMD EPYC).", "Our DFT code, PBE-based global hybrid single point with band energies (48 atoms, 12 k-points, bands at 7 k-points): 6.3 min on 32 vCPUs (Intel Xeon).", "Our DFT code, PBE-based global hybrid single point with band energies (48 atoms, 9 k-points, bands at 8 k-points): 5.7 min on 16 vCPUs (AMD EPYC).", "Our DFT code, range-separated hybrid single point (48 atoms, 12 k-points): 3.0 min on 32 vCPUs (Intel Xeon).", "Our DFT code, range-separated hybrid single point (48 atoms, 9 k-points): 3.0 min on 16 vCPUs (AMD EPYC).", "Our DFT code, r²SCAN+SOC single point with band energies (48 atoms, 12 k-points, with a search for the band edges over many further k-points): 98 s on 16 vCPUs (Intel Xeon).", "Our DFT code, PBE-based global hybrid+SOC single point with band energies (48 atoms, 9 k-points, bands at 4 k-points): 98 min on 8 vCPUs (AMD EPYC)."]}}